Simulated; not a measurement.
{"subject": "A step of wet etching: the Al–Sb bond of AlCl₂(H₂O)–SbH₂, attacked in water by HF, with 3 further water molecules", "context": "The cluster is a free molecule that stands for one site of AlSb, with no lattice to hold it. A metal starts with at most four neighbours here, fewer than it has in many solids, and so may react far more easily than its film. Its levels include its uptake of water, which is taken to be fast, so they aren't like for like with a nonmetal's. It can take up only the case's own few waters, which it shares with any second metal, so it may still have too few. The etchant is met in dilute HF. Clusters and etchants are crossed systematically, so this needn't be a workable etch, and one step's rate isn't a film's etch rate.", "cluster_smiles": "[OH2]->[Al:1]([Cl])([Cl])[SbH2:2]", "etchant_smiles": "[FH:3]", "numbered_atoms": "1 is the centre, 2 leaves it, and 3 or an atom like it attacks. Protons on N, O, S and halogens are free to move, so the names are of the starting forms.", "total_charge": 0, "method": {"search": "A learned potential (OrbMol-v2), with a correction for the solvent that we fitted to DFT, searched at random for the complexes, intermediates and saddles, with protons passing directly or by way of the other molecules. It kept only paths on which the named etchant breaks the named bond, though a water may bind the centre too, and which leave the cluster's other bonds whole. So an attack by another of the molecules, on another bond or on a capping group may be faster. Most of that search ran on a quicker network that we taught to copy the potential, which then refined the lowest. A second search tried more of the waters on each metal, and other ways of sharing them and their protons, at the minima and saddles of the likelier paths, and a third did so again at those that then seemed to decide the barrier. DFT converged those that seemed clearly lower, and ωB97M-V chose among them. B3LYP-D4 binds each of a metal's ligands about 10 kJ/mol more weakly than ωB97M-V. That, and its liking for H₃O⁺, were then allowed for in choosing those forms, the paths and the side wells. All structures are closed shells, so no path by way of radicals, or of the solid's own electrons and holes, was searched.", "structures_and_vibrations": "B3LYP-D4 in PySCF, in a C-PCM continuum of water with SMD's radii (but at least 2 Å for metals), then converged the lowest candidates, followed each saddle downhill to both its ends by relaxations in short steps, and gave the vibrations, by differences of its forces. Its basis is def2-SVP on H to F, and def2-TZVP on heavier atoms without the main groups' f functions, with diffuse functions on N, chalcogens and halogens. Every structure, vibration and energy here is from DFT or beyond. ", "energies": "Final energies are single points by PySCF, in the def2-TZVPD basis with density fitting, in SMD's continuum of water at 25 °C, with SMD18's radii for Br and I and at least 2 Å for each metal. Elements past Kr have def2's scalar-relativistic core potentials, and there is no other relativity, no spin–orbit coupling and no counterpoise correction. The second continuum is C-PCM, with 1.2 times the van der Waals radii (1.32 Å for H, and at least 2.4 Å for metals) and no surface tensions. The values in a vacuum are on the same structures. There most ions with two or more negative charges don't bind their last electrons, which only the basis holds in. CCSD(T) is a composite estimate of its basis limit in a vacuum, with ωB97M-V's solvation energy added: Hartree–Fock in quadruple zeta, MP2's correlation extrapolated from triple and quadruple zeta (both by PySCF), and Psi4's DLPNO-CCSD(T) less its local MP2 in triple zeta, with its normal cut-offs, but for a tight one on pairs and looser ones on triples. The bases are jun-cc-pV(n+d)Z for H, B to F and Al to Cl, cc-pwCVnZ for the d block, and aug-cc-pwCVnZ less its highest diffuse shell for the heavier p block, with core potentials from Cu on. The d block's outer cores and the heavier p block's d shells are correlated, and other cores are frozen. On 14 small reactions of ours, the local approximation was 0.014 eV (0.6% of their mean size) from canonical CCSD(T) on average, and at most 0.04 eV (3%), and bound every complex a little too weakly.", "charges_and_bond_orders": "Charges, Wiberg's bond orders (both in intrinsic atomic orbitals) and frontier levels are ωB97M-V's in SMD. Atoms are numbered by their lines in that point's own structure, and angles are in degrees.", "free_energies": "A free energy adds to each method's energy the zero-point and thermal terms of a rigid rotor and harmonic oscillator, with Grimme's free-rotor entropy for soft modes, at 1 mol/L. Each state is the lowest arrangement that was found for it, with no symmetry number or entropy of conformers, so values are for one bond. Changes of conformer and of hydrogen bonds, the moves of protons away from an intermediate's centre or within the reactants' and products' complexes, and a metal's uptake of water are all taken to be fast.", "barriers_and_rates": "The barrier is the largest rise in free energy along the path, from the separate reactants, their complex, or any intermediate that is reached before that rise's top. B3LYP-D4, with estimated thermal terms, judges which minima off the path are so reached. But where such a minimum seemed deep enough to raise the barrier, and its way in lay within about 30 kJ/mol of that top, ωB97M-V at 25 °C settles it for all methods. Every method's barrier is along the path that is lowest by ωB97M-V, which needn't be its own lowest. Rates are Eyring's, with no tunnelling or recrossing. The continuum is that of pure water at 25 °C at every temperature, which is a rough stand-in for a hot or concentrated bath, and its own entropy is counted in the energy. Bringing molecules together costs a gas's entropy here, so a barrier from the separate reactants probably grows too fast with temperature, by roughly 15 kJ/mol in 100 K, and these rates give no reliable activation energy."}, "known_errors": "These calculations missed their check against measurements, in every method. On 31 measured rates of molecules in water, ωB97M-V's barriers are 13 kJ/mol (17%) off on average, which is over a hundredfold in rate. It orders 49 of 53 clearly different pairs of molecules' rates rightly, but its differences are about as far off as the measured ones are large. Against 19 etch rates of Si, Ge and their compounds, each taken as one site's barrier, it's 27 kJ/mol (30%) off, and orders only 16 of 21 clear pairs rightly, so it doesn't predict selectivities. Its 22 activation energies are 30 kJ/mol (51%) too low on average. No molecule tested an oxidation, fluoride's attack on Si, or any bond of Si or Ge but Si–O, and nothing tested HfO₂, ZrO₂, a low-k film or any III–V compound but AlN. For metals, ωB97M-V's barriers are 15 kJ/mol (29%) too low on average for eight exchanges on dissolved Al and Ga. Against nine etch rates of metals' oxides they are 44 (54%) too low, and order only 8 of 14 clear pairs rightly. In our own tests, three new searches in place of the one, with an earlier and less thorough way of following them up, moved 102 barriers by 4 kJ/mol (6%) on average, 13 of them by over 10, and by at most 26. Converging and vibrating the structures again in a triple-zeta basis on every atom moved 21 smaller cases' barriers by 1.2 kJ/mol (1.4%) on average, and by at most 4. The forces leave out the grid's response. Adding it, on a finer grid, moved 34 structures' free energies by 0.3 kJ/mol on average (0.4% of a typical barrier), and by at most 3.", "separate_reactants": {"about": "The zero of every level is the cluster alone at 1 mol/L, and the etchant together with its waters at 1 mol/L, each in the continuum. Its metal has taken up no more water there, so the other levels include any that it then binds.", "cluster": {"centre": "Al2", "centre's_charge": 0.91, "centre's_neighbours": [{"atoms": "Al2–Sb5", "group": "SbH₂, which leaves", "length_ang": 2.647, "bond_order": 0.93, "charge": 0.02}, {"atoms": "Al2–O1", "group": "OH₂", "length_ang": 1.894, "bond_order": 0.38, "charge": -0.7, "hydrogen_bonds_accepted": 0, "angle_from_the_leaving_atom": 109}, {"atoms": "Al2–Cl3", "group": "Cl", "length_ang": 2.176, "bond_order": 0.78, "charge": -0.48, "hydrogen_bonds_accepted": 0, "angle_from_the_leaving_atom": 115}, {"atoms": "Al2–Cl4", "group": "Cl", "length_ang": 2.172, "bond_order": 0.79, "charge": -0.47, "hydrogen_bonds_accepted": 0, "angle_from_the_leaving_atom": 116}], "highest_filled_eV": -8.376, "lowest_empty_eV": 0.508}, "etchant_with_its_waters": {"molecules": "HF + 3 H₂O", "highest_filled_eV": -11.694}}, "mechanism": "binding first: the metal takes a new group, beside its waters or in place of one, and the bond breaks afterwards", "lowest_path_found": [{"point": "the reactants' complex", "molecules": "AlSbH₄OCl₂ + HF + 3 H₂O", "free_energy_at_25_C_kJ_per_mol": {"ωB97M-V": 2.2, "PBE0-D3(BJ)": -4.9, "r²SCAN-D4": -3.9, "LC-ωPBE-D3(BJ)": -0.2, "ωB97M-V in C-PCM": 2.8}, "energy_without_thermal_terms_by_ωB97M-V_kJ_per_mol": -54.1, "centre": "Al2", "centre's_charge": 0.9, "centre's_neighbours": [{"atoms": "Al2–Sb5", "group": "SbH₂, which leaves", "length_ang": 2.65, "bond_order": 0.93, "charge": -0.01}, {"atoms": "Al2–O1", "group": "OH₂", "length_ang": 1.835, "bond_order": 0.44, "charge": -0.76, "hydrogen_bonds_accepted": 0, "angle_from_the_leaving_atom": 107}, {"atoms": "Al2–Cl3", "group": "Cl", "length_ang": 2.176, "bond_order": 0.79, "charge": -0.47, "hydrogen_bonds_accepted": 0, "angle_from_the_leaving_atom": 120}, {"atoms": "Al2–Cl4", "group": "Cl", "length_ang": 2.204, "bond_order": 0.73, "charge": -0.47, "hydrogen_bonds_accepted": 1, "angle_from_the_leaving_atom": 112}]}, {"point": "saddle 1", "what": "Between the two ends of its descents, Al2–F6 forms and H14 moves from F6 to O9.", "unstable_mode_per_cm": "126i", "that_mode_mostly_changes": ["Al2–F6"], "free_energy_at_25_C_kJ_per_mol": {"ωB97M-V": 22.5, "PBE0-D3(BJ)": 22.3, "r²SCAN-D4": 18.0, "LC-ωPBE-D3(BJ)": 22.3, "ωB97M-V in C-PCM": 17.3}, "energy_without_thermal_terms_by_ωB97M-V_kJ_per_mol": -35.4, "centre": "Al2", "centre's_charge": 0.91, "centre's_neighbours": [{"atoms": "Al2–Sb5", "group": "SbH₂, which leaves", "length_ang": 2.666, "bond_order": 0.89, "charge": -0.04}, {"atoms": "Al2–O1", "group": "OH₂", "length_ang": 1.868, "bond_order": 0.41, "charge": -0.74, "hydrogen_bonds_accepted": 0, "angle_from_the_leaving_atom": 121}, {"atoms": "Al2–Cl3", "group": "Cl", "length_ang": 2.187, "bond_order": 0.77, "charge": -0.48, "hydrogen_bonds_accepted": 0, "angle_from_the_leaving_atom": 124}, {"atoms": "Al2–Cl4", "group": "Cl", "length_ang": 2.25, "bond_order": 0.67, "charge": -0.54, "hydrogen_bonds_accepted": 0, "angle_from_the_leaving_atom": 100}, {"atoms": "Al2–F6", "group": "FH", "length_ang": 2.355, "bond_order": 0.16, "charge": -0.54, "hydrogen_bonds_accepted": 0, "angle_from_the_leaving_atom": 84}], "other_changing_bonds": [{"atoms": "F6–H14", "length_ang": 1.067, "bond_order": 0.48}, {"atoms": "O9–H14", "length_ang": 1.309, "bond_order": 0.33}]}, {"point": "intermediate 1", "what": "an intermediate with the bond whole, and a new group other than water on the metal", "molecules": "AlSbH₂Cl₂F⁻ + H₃O⁺ + 3 H₂O", "free_energy_at_25_C_kJ_per_mol": {"ωB97M-V": -26.6, "PBE0-D3(BJ)": -33.1, "r²SCAN-D4": -32.4, "LC-ωPBE-D3(BJ)": -28.1, "ωB97M-V in C-PCM": -29.1}, "energy_without_thermal_terms_by_ωB97M-V_kJ_per_mol": -82.4, "centre": "Al2", "centre's_charge": 0.95, "centre's_neighbours": [{"atoms": "Al2–Sb5", "group": "SbH₂, which leaves", "length_ang": 2.658, "bond_order": 0.89, "charge": -0.03}, {"atoms": "Al2–Cl3", "group": "Cl", "length_ang": 2.184, "bond_order": 0.77, "charge": -0.48, "hydrogen_bonds_accepted": 0, "angle_from_the_leaving_atom": 116}, {"atoms": "Al2–Cl4", "group": "Cl", "length_ang": 2.208, "bond_order": 0.72, "charge": -0.47, "hydrogen_bonds_accepted": 1, "angle_from_the_leaving_atom": 112}, {"atoms": "Al2–F6", "group": "F", "length_ang": 1.728, "bond_order": 0.48, "charge": -0.64, "hydrogen_bonds_accepted": 1, "angle_from_the_leaving_atom": 110}]}, {"point": "saddle 2", "what": "Between the two ends of its descents, Al2–Sb5 breaks, H10 moves from O1 to Sb5 and H20 moves from O9 to O1.", "unstable_mode_per_cm": "1179i", "that_mode_mostly_changes": ["O1–H10", "Sb5–H10"], "free_energy_at_25_C_kJ_per_mol": {"ωB97M-V": 13.0, "PBE0-D3(BJ)": 20.6, "r²SCAN-D4": 6.0, "LC-ωPBE-D3(BJ)": 12.4, "ωB97M-V in C-PCM": 3.2}, "energy_without_thermal_terms_by_ωB97M-V_kJ_per_mol": -39.5, "centre": "Al2", "centre's_charge": 1.04, "centre's_neighbours": [{"atoms": "Al2–Sb5", "group": "SbH₃, which leaves", "length_ang": 2.802, "bond_order": 0.61, "charge": 0.11}, {"atoms": "Al2–Cl3", "group": "Cl", "length_ang": 2.299, "bond_order": 0.62, "charge": -0.57, "hydrogen_bonds_accepted": 0, "angle_from_the_leaving_atom": 97}, {"atoms": "Al2–Cl4", "group": "Cl", "length_ang": 2.302, "bond_order": 0.62, "charge": -0.56, "hydrogen_bonds_accepted": 0, "angle_from_the_leaving_atom": 89}, {"atoms": "Al2–F6", "group": "F", "length_ang": 1.779, "bond_order": 0.42, "charge": -0.66, "hydrogen_bonds_accepted": 1, "angle_from_the_leaving_atom": 90}, {"atoms": "Al2–O7", "group": "OH₂", "length_ang": 1.992, "bond_order": 0.31, "charge": -0.69, "hydrogen_bonds_accepted": 0, "angle_from_the_leaving_atom": 176}, {"atoms": "Al2–O8", "group": "OH₂", "length_ang": 2.022, "bond_order": 0.3, "charge": -0.7, "hydrogen_bonds_accepted": 0, "angle_from_the_leaving_atom": 91}], "other_changing_bonds": [{"atoms": "O1–H10", "length_ang": 1.251, "bond_order": 0.38}, {"atoms": "Sb5–H10", "length_ang": 1.976, "bond_order": 0.55}, {"atoms": "O9–H20", "length_ang": 1.592, "bond_order": 0.16}]}, {"point": "the products' complex", "molecules": "AlH₆O₃Cl₂F + SbH₃ + H₂O", "free_energy_at_25_C_kJ_per_mol": {"ωB97M-V": -119.1, "PBE0-D3(BJ)": -87.9, "r²SCAN-D4": -110.6, "LC-ωPBE-D3(BJ)": -106.6, "ωB97M-V in C-PCM": -129.4}, "energy_without_thermal_terms_by_ωB97M-V_kJ_per_mol": -173.4, "centre": "Al2", "centre's_charge": 1.24, "centre's_neighbours": [{"atoms": "Al2–Sb5", "group": "SbH₃, which leaves", "length_ang": 4.642, "bond_order": 0, "charge": 0.34}, {"atoms": "Al2–Cl3", "group": "Cl", "length_ang": 2.299, "bond_order": 0.63, "charge": -0.57, "hydrogen_bonds_accepted": 0}, {"atoms": "Al2–Cl4", "group": "Cl", "length_ang": 2.305, "bond_order": 0.63, "charge": -0.56, "hydrogen_bonds_accepted": 0}, {"atoms": "Al2–F6", "group": "F", "length_ang": 1.744, "bond_order": 0.48, "charge": -0.69, "hydrogen_bonds_accepted": 0}, {"atoms": "Al2–O7", "group": "OH₂", "length_ang": 2.001, "bond_order": 0.32, "charge": -0.71, "hydrogen_bonds_accepted": 0}, {"atoms": "Al2–O8", "group": "OH₂", "length_ang": 1.963, "bond_order": 0.33, "charge": -0.71, "hydrogen_bonds_accepted": 0}, {"atoms": "Al2–O9", "group": "OH₂", "length_ang": 2.023, "bond_order": 0.29, "charge": -0.7, "hydrogen_bonds_accepted": 0}]}], "barrier": {"at_25_C_kJ_per_mol": {"ωB97M-V": 39.6, "PBE0-D3(BJ)": 53.7, "r²SCAN-D4": 38.5, "LC-ωPBE-D3(BJ)": 40.6, "ωB97M-V in C-PCM": 32.2}, "range_over_the_methods_kJ_per_mol": 21.5, "that_range_as_percent_of_ωB97M-V's_barrier": 54, "by_ωB97M-V_it_runs": "from intermediate 1 to saddle 2", "its_parts_by_ωB97M-V_kJ_per_mol": {"energy_in_a_vacuum": 61.6, "the_continuum": -18.7, "zero_point_energy": -9.4, "thermal_enthalpy": -2.7, "minus_T_times_entropy": 8.7}, "the_same_rise_by_the_structures'_B3LYP-D4_kJ_per_mol": 65.5}, "rates": [{"celsius": 25, "barrier_by_ωB97M-V_kJ_per_mol": 39.6, "log10_of_the_rate_per_second_with_1_mol_per_L_of_etchant": {"ωB97M-V": 5.9, "PBE0-D3(BJ)": 3.4, "r²SCAN-D4": 6.1, "LC-ωPBE-D3(BJ)": 5.7, "ωB97M-V in C-PCM": 7.1}}, {"celsius": 80, "barrier_by_ωB97M-V_kJ_per_mol": 40.3, "log10_of_the_rate_per_second_with_1_mol_per_L_of_etchant": {"ωB97M-V": 6.9, "PBE0-D3(BJ)": 4.8, "r²SCAN-D4": 7.1, "LC-ωPBE-D3(BJ)": 6.7, "ωB97M-V in C-PCM": 8.0}}], "other_minima": [{"point": "intermediate 2", "what": "an intermediate with the bond broken, and a new group other than water on the metal", "molecules": "AlH₂OCl₂F + SbH₂⁻ + H₃O⁺ + 2 H₂O", "free_energy_at_25_C_kJ_per_mol": {"ωB97M-V": 3.6, "PBE0-D3(BJ)": 4.2, "r²SCAN-D4": -8.3, "LC-ωPBE-D3(BJ)": 12.0, "ωB97M-V in C-PCM": 7.9}, "energy_without_thermal_terms_by_ωB97M-V_kJ_per_mol": -47.2, "centre": "Al2", "centre's_charge": 1.3, "centre's_neighbours": [{"atoms": "Al2–Sb5", "group": "SbH₂, which leaves", "length_ang": 4.526, "bond_order": 0, "charge": -0.49}, {"atoms": "Al2–O1", "group": "OH₂", "length_ang": 1.799, "bond_order": 0.45, "charge": -0.76, "hydrogen_bonds_accepted": 0, "angle_from_the_leaving_atom": 40}, {"atoms": "Al2–Cl3", "group": "Cl", "length_ang": 2.139, "bond_order": 0.83, "charge": -0.45, "hydrogen_bonds_accepted": 0, "angle_from_the_leaving_atom": 91}, {"atoms": "Al2–Cl4", "group": "Cl", "length_ang": 2.159, "bond_order": 0.78, "charge": -0.45, "hydrogen_bonds_accepted": 1, "angle_from_the_leaving_atom": 85}, {"atoms": "Al2–F6", "group": "F", "length_ang": 1.71, "bond_order": 0.51, "charge": -0.62, "hydrogen_bonds_accepted": 1, "angle_from_the_leaving_atom": 145}], "imaginary_modes_counted_as_real_per_cm": ["48i"]}], "ways_into_side_wells": [{"from": "intermediate 1", "to": "intermediate 2", "point": "saddle 3", "what": "Between the two ends of its descents, Al2–Sb5 breaks and H15 moves from O8 to O7.", "unstable_mode_per_cm": "81i", "that_mode_mostly_changes": ["Al2–Sb5"], "free_energy_at_25_C_kJ_per_mol": {"ωB97M-V": 14.6, "PBE0-D3(BJ)": 24.6, "r²SCAN-D4": 12.1, "LC-ωPBE-D3(BJ)": 23.8, "ωB97M-V in C-PCM": 14.3}, "energy_without_thermal_terms_by_ωB97M-V_kJ_per_mol": -44.3, "centre": "Al2", "centre's_charge": 1.16, "centre's_neighbours": [{"atoms": "Al2–Sb5", "group": "SbH₂, which leaves", "length_ang": 3.353, "bond_order": 0.28, "charge": -0.36}, {"atoms": "Al2–O1", "group": "OH₂", "length_ang": 1.976, "bond_order": 0.32, "charge": -0.7, "hydrogen_bonds_accepted": 0, "angle_from_the_leaving_atom": 79}, {"atoms": "Al2–Cl3", "group": "Cl", "length_ang": 2.252, "bond_order": 0.68, "charge": -0.53, "hydrogen_bonds_accepted": 0, "angle_from_the_leaving_atom": 82}, {"atoms": "Al2–Cl4", "group": "Cl", "length_ang": 2.212, "bond_order": 0.72, "charge": -0.52, "hydrogen_bonds_accepted": 0, "angle_from_the_leaving_atom": 173}, {"atoms": "Al2–F6", "group": "F", "length_ang": 1.755, "bond_order": 0.45, "charge": -0.63, "hydrogen_bonds_accepted": 1, "angle_from_the_leaving_atom": 83}, {"atoms": "Al2–O9", "group": "OH₂", "length_ang": 1.976, "bond_order": 0.32, "charge": -0.7, "hydrogen_bonds_accepted": 0, "angle_from_the_leaving_atom": 80}], "other_changing_bonds": [{"atoms": "O7–H15", "length_ang": 1.107, "bond_order": 0.53}, {"atoms": "O8–H15", "length_ang": 1.344, "bond_order": 0.3}]}], "net_reaction": {"about": "That bond's reaction with the neutral reagent, between separate molecules in the continuum with no explicit water, each at 1 mol/L but for water, which is pure. Against eight measured equilibria, ωB97M-V's net reactions are 28 kJ/mol (109%) too favourable for the four in which HF replaces a borate's OH, and 6 (47%) off on average for the rest. Against the NBS tables (Wagman et al., J. Phys. Chem. Ref. Data 11, Suppl. 2, 1982), ωB97M-V in SMD hydrates a lone HF 14 kJ/mol (43%) too weakly, and a water 4 kJ/mol (16%) too strongly, which by itself makes the side with HF too high.", "smiles": "F + [OH2]->[Al]([Cl])([Cl])[SbH2] >> [OH2]->[Al]([F])([Cl])[Cl] + [SbH3]", "free_energy_at_25_C_kJ_per_mol": {"ωB97M-V": -135.4, "PBE0-D3(BJ)": -118.6, "r²SCAN-D4": -139.3, "LC-ωPBE-D3(BJ)": -127.0, "CCSD(T)": -133.8, "ωB97M-V in C-PCM": -132.8}, "energy_without_thermal_terms_by_ωB97M-V_kJ_per_mol": -124.3}, "other_saddles_or_held_points": {"about": "These are the structures' own B3LYP-D4 energies, with no thermal terms, above the reactants' complex. None is on the paths above.", "list": [{"between": ["the products' complex", "an intermediate with the bond whole, and a new group other than water on the metal"], "is_a_saddle": true, "energy_kJ_per_mol": -11.5, "changing_bonds_ang": ["Al–Sb 2.91"]}, {"between": ["intermediate 1", "an intermediate with the bond whole, and a new group other than water on the metal"], "is_a_saddle": true, "energy_kJ_per_mol": 33.6, "changing_bonds_ang": ["O–H 1.43", "Sb–H 1.84"]}]}, "starts_in_the_search": 9045, "series": ["AlCl₂(H₂O) bound to an element of group V, in which what changes is the group that leaves", "AlCl₂(H₂O)–SbH₂ with each etchant"], "structures_ang": {"the separate cluster": ["O -0.178 -0.324 -1.407", "Al 0.128 -0.786 0.405", "Cl 2.084 -1.737 0.403", "Cl -1.398 -2.296 0.731", "Sb -0.046 1.401 1.887", "H -0.087 -0.965 -2.138", "H 0.111 0.547 -1.736", "H 0.892 2.291 0.751", "H -1.506 1.868 1.105"], "the reactants' complex": ["O -0.091 -1.099 -0.254", "Al -0.282 -1.051 1.570", "Cl -1.580 -2.741 2.012", "Cl -1.423 0.783 2.010", "Sb 2.161 -0.947 2.592", "F -1.668 1.967 -2.267", "O 1.916 0.469 -0.980", "O -2.062 -0.704 -1.854", "O -0.036 2.361 -0.537", "H 0.684 -0.575 -0.617", "H -0.891 -0.964 -0.882", "H 2.340 -2.659 2.569", "H 1.570 -0.987 4.207", "H -0.970 2.147 -1.535", "H 2.354 0.406 -1.844", "H 2.623 0.394 -0.316", "H -2.034 0.259 -2.052", "H -2.914 -0.851 -1.414", "H 0.733 1.761 -0.704", "H -0.430 2.030 0.294"], "saddle 1": ["O 0.333 -0.154 1.953", "Al -1.387 -0.539 1.333", "Cl -2.183 -2.199 2.514", "Cl -2.284 1.263 2.337", "Sb -2.100 -0.042 -1.187", "F -0.016 -2.191 0.363", "O 1.331 1.264 -1.494", "O 1.436 1.983 1.150", "O 1.399 -1.435 -1.388", "H 1.421 1.847 0.171", "H 0.993 -0.850 1.793", "H -3.767 0.119 -0.790", "H -2.320 -1.683 -1.653", "H 0.602 -1.849 -0.436", "H 1.957 1.675 -2.112", "H 0.447 1.473 -1.844", "H 0.899 2.774 1.315", "H 0.767 0.745 1.673", "H 1.083 -1.760 -2.246", "H 1.389 -0.440 -1.451"], "intermediate 1": ["O 1.909 -0.048 1.578", "Al 0.487 -1.512 -2.019", "Cl 0.736 -2.462 -3.969", "Cl 1.977 -2.415 -0.663", "Sb 0.609 1.143 -1.972", "F -1.043 -2.043 -1.418", "O -0.876 2.818 0.911", "O -2.100 -1.159 0.910", "O -0.555 0.525 2.049", "H 1.978 -0.767 0.919", "H -0.510 2.653 0.017", "H 0.028 1.312 -3.581", "H 2.244 1.187 -2.499", "H -1.720 -1.511 0.074", "H 2.373 -0.378 2.364", "H -0.721 1.436 1.614", "H -1.807 3.050 0.761", "H -2.272 -1.935 1.466", "H 0.422 0.273 1.870", "H -1.161 -0.168 1.587"], "saddle 2": ["O -0.824 -0.092 3.420", "Al 0.136 -0.316 -1.426", "Cl 1.000 -1.989 -2.744", "Cl -1.967 -1.226 -1.206", "Sb 0.833 -1.448 1.041", "F -0.297 1.196 -0.594", "O -0.341 0.629 -3.113", "O 1.957 0.547 -1.594", "O -1.670 1.636 1.662", "H -0.094 -0.736 2.634", "H -0.235 0.362 4.049", "H 0.655 -3.146 0.995", "H 2.516 -1.493 1.347", "H 2.183 1.171 -0.884", "H 2.716 -0.052 -1.691", "H -1.061 1.280 -3.063", "H -0.510 0.082 -3.899", "H -2.612 1.524 1.457", "H -1.194 1.445 0.817", "H -1.190 0.623 2.792"], "the products' complex": ["O -1.068 1.805 1.755", "Al -0.223 0.082 -1.480", "Cl 1.632 -1.112 -2.126", "Cl -1.353 -1.711 -0.574", "Sb 1.443 -2.784 1.770", "F -1.033 0.077 -3.024", "O -1.653 1.325 -0.837", "O 0.683 0.474 0.217", "O 0.681 1.801 -2.046", "H 0.061 -3.437 2.550", "H -0.877 2.697 2.088", "H 1.485 -4.064 0.631", "H 2.507 -3.616 2.835", "H 1.103 -0.296 0.647", "H 0.158 0.940 0.919", "H -1.647 1.582 0.118", "H -2.554 1.023 -1.038", "H 1.641 1.854 -1.899", "H 0.541 2.017 -2.983", "H -1.526 1.344 2.477"], "intermediate 2": ["O 0.812 0.048 1.225", "Al 1.990 0.757 0.065", "Cl 3.726 1.380 1.147", "Cl 1.097 2.400 -1.015", "Sb -0.674 2.032 3.494", "F 2.352 -0.499 -1.038", "O 0.138 -1.622 -1.941", "O -0.876 -1.871 0.447", "O -0.913 0.459 -2.919", "H 0.342 0.654 1.953", "H 0.172 -0.677 0.964", "H -1.789 0.838 4.067", "H -1.861 2.620 2.380", "H -0.336 -0.789 -2.361", "H 1.053 -1.317 -1.705", "H -0.319 -1.800 -1.053", "H -0.779 -2.730 0.892", "H -1.810 -1.623 0.552", "H -0.472 1.191 -2.448", "H -1.856 0.548 -2.703"], "saddle 3": ["O -0.430 1.733 -2.007", "Al -1.421 0.866 -0.532", "Cl -2.089 -0.725 0.913", "Cl -3.084 2.324 -0.488", "Sb 1.101 -1.296 -0.989", "F -0.291 1.599 0.593", "O 2.052 -1.359 2.264", "O 0.789 0.671 2.804", "O -2.142 -0.185 -2.042", "H 0.253 1.106 -2.329", "H 0.050 2.541 -1.752", "H 0.451 -2.781 -1.577", "H 2.302 -1.270 -2.229", "H 1.905 -1.509 1.262", "H 1.484 -0.445 2.525", "H 1.652 -2.121 2.723", "H 1.385 1.370 3.121", "H 0.366 1.021 1.977", "H -1.445 -0.767 -2.414", "H -2.889 -0.772 -1.824"]}, "run_times": ["search by a learned potential (OrbMol-v2) plus a model of solvation, 5 runs (11 to 20 atoms): 125 to 1,240 s each on 16 vCPUs (AMD EPYC, Intel Xeon).", "convergence of saddles, with the descents to their ends, by B3LYP-D4 in C-PCM water, in PySCF, 9 runs (20 atoms): 397 to 818 s each on 8 vCPUs (AMD EPYC, Intel Xeon).", "relaxation of the lowest candidates by B3LYP-D4 in C-PCM water, in PySCF, 8 runs (20 atoms): 51 to 5,571 s each on 8 vCPUs (AMD EPYC, Intel Xeon).", "vibrations by B3LYP-D4 in C-PCM water, in PySCF, 9 runs (20 atoms): 459 to 715 s each on 16 vCPUs (AMD EPYC, Intel Xeon).", "def2-TZVPD single points in PySCF, in four functionals in SMD water, and in ωB97M-V also in C-PCM and a vacuum, 18 runs (2 to 20 atoms): 11 to 743 s each on 4 vCPUs (AMD EPYC, Intel Xeon).", "search by a learned potential (OrbMol-v2) plus a model of solvation, 4 runs (2 to 9 atoms): 11 to 179 s each on 4 vCPUs (AMD EPYC).", "relaxation of the lowest candidates by B3LYP-D4 in C-PCM water, in PySCF, 9 runs (2 to 11 atoms): 12 to 143 s each on 4 vCPUs (AMD EPYC, Intel Xeon).", "vibrations by B3LYP-D4 in C-PCM water, in PySCF, 6 runs (2 to 11 atoms): 7 to 196 s each on 4 vCPUs (AMD EPYC, Intel Xeon)."]}